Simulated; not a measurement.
{"formula": "AuAl", "space_group": "Pnma", "property": "Raman spectrum", "method": {"name": "harmonic modes at Γ, from force constants by perturbation theory in r²SCAN", "program": "The DFT code, with our own scripts for the modes and their symmetries", "known_error": "In our tests on 8 metals, half of 23 measured Raman lines were met within 2.1%, but three were 13 to 15% off."}, "notes": ["The lines' areas aren't calculated.", "The k-points can move a metal's low modes far: in our tests a denser mesh raised one by half in one metal, and made a large imaginary one real in another.", "The values leave out spin–orbit coupling."], "caution": "Some of these results are doubtful; see the notes after them.", "values": {"lines_allowed_by_symmetry": 12, "strongest_line_cm-1": null, "strongest_line_percent_of_area": null, "strongest_line_efficiency_1e-9_per_cm_per_sr": null, "total_efficiency_1e-9_per_cm_per_sr": null, "lines": [{"frequency_cm-1": 69, "symmetry": "B2g", "kinetic_energy_and_motion": "Au 92%"}, {"frequency_cm-1": 70, "symmetry": "Ag", "kinetic_energy_and_motion": "Au 100%"}, {"frequency_cm-1": 73, "symmetry": "B1g", "kinetic_energy_and_motion": "Au 93%"}, {"frequency_cm-1": 77, "symmetry": "B3g", "kinetic_energy_and_motion": "Au 98%"}, {"frequency_cm-1": 111, "symmetry": "Ag", "kinetic_energy_and_motion": "Au 95%"}, {"frequency_cm-1": 123, "symmetry": "B2g", "kinetic_energy_and_motion": "Au 100%"}, {"frequency_cm-1": 236, "symmetry": "B1g", "kinetic_energy_and_motion": "Al 93%"}, {"frequency_cm-1": 238, "symmetry": "B3g", "kinetic_energy_and_motion": "Al 98%"}, {"frequency_cm-1": 249, "symmetry": "Ag", "kinetic_energy_and_motion": "Al 100%"}, {"frequency_cm-1": 268, "symmetry": "B2g", "kinetic_energy_and_motion": "Al 92%"}, {"frequency_cm-1": 281, "symmetry": "Ag", "kinetic_energy_and_motion": "Al 95%"}, {"frequency_cm-1": 332, "symmetry": "B2g", "kinetic_energy_and_motion": "Al 99%"}], "optical_modes_by_where_symmetry_allows_them": {"Raman": "4Ag + 2B1g + 4B2g + 2B3g", "infrared": "3B1u + B2u + 3B3u", "neither Raman nor infrared": "2Au"}}, "structure": {"cell": {"a": 6.196, "b": 3.567, "c": 6.246}, "sites": [["Au", "4c", 0.0077, 0.25, 0.1875], ["Al", "4c", 0.1767, 0.25, 0.5737]], "relaxed_in": "r²SCAN", "starting_structure": "a calculated one from the Materials Project"}, "ground_state": {"method": "r²SCAN", "program": "dft", "energy_above_hull_meV_per_atom": 5, "magnetic_order": "none"}, "notes_on_the_results": {"notes": ["In r²SCAN the crystal has no gap, so any laser would be in resonance.", "A separate calculation of its harmonic spectrum, by frozen waves, found no imaginary mode at its own wavevectors.", "The remaining notes are on the crystal's structure and ground state.", "The crystal's relaxation began in space group P2_1/m with 8 atoms in the primitive cell, and ended within 0.03 Å of the higher symmetry of space group Pnma."]}, "run_times": {"this_property": ["r²SCAN DFPT Γ-point phonons with their ground state (8 atoms, 648 k-points): 5.4 min on 16 vCPUs (AMD EPYC)."]}}